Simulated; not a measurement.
{"material": "amorphous Ga₅₂Zn₄₈ oxide", "family": "amorphous oxide semiconductors", "design": {"base": "Ga", "second": "Zn", "second_percent": 48, "third": null, "third_percent": 0, "fourth": null, "fourth_percent": 0}, "nominal_atomic_percent": {"Ga": 23.01, "O": 55.75, "Zn": 21.24}, "method": "One cell of this glass, which learned potentials quenched from the melt and DFT then relaxed. One cell's values scatter about the glass's. Springs kept the hot anions from pairing. So fast a quench leaves more disorder than a real glass has, and the composition may really crystallise or unmix. VASP then calculated the cells in r²SCAN+rVV10 at one k-point, without spin. A cell counts as relaxed if no force is over 0.15 eV/Å. A learned potential proposes how the ions follow a strain or a field, and directions in which it slides are pinned. That can leave one cell's modulus a fifth too high. The moduli are Voigt's averages, an upper bound. Neighbours are counted within 1.32 times the cation's usual distance to its three nearest anions, and their means are over the cations. The mean bond length averages each kind of bond's median. The formation energy is from the elements' crystals and molecules, whose runs had their own cutoff and k-meshes, with no correction. The electrons' responses are plain r²SCAN's. The spectrum is of independent electrons on a finer mesh, with the empty bands raised by HSE06's shift. Tauc's line is fitted where α is 30,000 to 200,000 per cm, and no gap is given where it ends well below the cells' lowest transitions. The index is at 633 nm, from ε∞ in a finite field, with that spectrum's dispersion.", "check_against_measurements": {"summary": "Against measurements on dense films and bulk glasses of oxides and oxynitrides, this method's mean error, and its root-mean-square error in a change, were: density 1% low and 5% (45 cases); Young's modulus 18% low and 21% (29 cases); index 1% high and 3% (34 cases); dielectric constant κ 3% low and 37% (76 cases); Tauc gap 13% low and 23% (31 cases, and 1 with no value). Over amorphous materials of all sorts, they were 1% high and 2% for 50 bond lengths, and 1% high and 13% for 53 coordination numbers. No formation energy or thermal conductivity was compared.", "properties": {"density": {"bar": "met", "least_change_taken_as_resolved": "12%"}, "Young's modulus": {"bar": "missed, with an error in a change of 21% (23% among films), against a bar of 11% and 64% for predicting no change", "least_change_taken_as_resolved": "26%"}, "refractive index": {"bar": "missed, with an error in a change of 4.1% among films, against a bar of 3.5% and 19% for predicting no change", "least_change_taken_as_resolved": "7%"}, "dielectric constant κ": {"bar": "missed, with an error in a change of 37% (45% among films), against a bar of 15% and 90% for predicting no change", "least_change_taken_as_resolved": "57%"}, "mean bond length": {"bar": "missed, with an error in a change of 2.7% among films, against a bar of 2% and 22% for predicting no change", "least_change_taken_as_resolved": "4%"}, "mean coordination number": {"bar": "missed, with an error in a change of 13% (15% among films), against a bar of 10% and 69% for predicting no change", "least_change_taken_as_resolved": "17%"}}}, "atoms_in_the_cell": {"Ga": 24, "O": 58, "Zn": 22}, "density_g_per_cm3": 5.509, "youngs_modulus_gpa": 105.779, "mean_coordination": 4.522, "mean_bond_length_angstrom": 1.947, "formation_energy_ev_per_atom": -1.818, "bulk_modulus_gpa": 103.987, "shear_modulus_gpa": 39.753, "failures": [], "structure_from_the_learned_potential": {"cubic_cell_side_angstrom": 10.683, "positions_angstrom": {"Ga": [[1.465, 2.818, 7.141], [5.274, 7.002, 10.518], [9.436, 10.596, 0.717], [4.735, 3.248, 3.294], [5.265, 10.543, 3.932], [8.684, 8.966, 6.67], [9.949, 4.261, 5.988], [10.417, 1.948, 9.211], [10.61, 8.262, 2.072], [6.924, 1.434, 2.112], [0.22, 0.675, 3.595], [5.722, 5.967, 2.815], [8.204, 5.17, 10.63], [4.379, 9.834, 9.764], [0.498, 4.826, 9.215], [0.734, 7.137, 6.404], [8.035, 7.248, 3.937], [3.315, 5.279, 8.434], [7.225, 1.912, 9.905], [6.107, 0.33, 7.275], [7.675, 3.62, 4.515], [3.695, 7.884, 5.17], [6.733, 8.976, 1.468], [4.027, 1.361, 1.104]], "O": [[5.248, 7.526, 6.019], [3.233, 3.359, 4.279], [6.805, 7.485, 2.51], [3.981, 4.858, 6.69], [0.458, 1.263, 7.536], [9.516, 5.816, 9.431], [7.686, 1.893, 3.695], [3.612, 0.845, 9.932], [1.728, 6.497, 7.87], [0.251, 3.276, 10.462], [4.623, 4.162, 9.307], [5.966, 4.142, 2.25], [1.088, 3.805, 5.607], [6.775, 5.623, 7.452], [9.72, 7.17, 3.195], [8.305, 3.318, 6.286], [10.441, 3.724, 7.864], [5.982, 1.901, 8.287], [8.666, 1.521, 8.855], [1.774, 8.003, 2.068], [1.734, 0.016, 4.475], [5.226, 8.825, 0.397], [0.416, 2.144, 2.58], [7.155, 3.767, 10.067], [8.002, 8.031, 8.073], [8.076, 8.746, 4.949], [1.387, 4.953, 2.493], [4.15, 9.126, 3.816], [7.812, 10.67, 6.651], [9.465, 4.15, 4.163], [2.737, 0.158, 1.568], [0.08, 0.429, 10.276], [8.459, 1.519, 0.945], [4.389, 6.923, 8.888], [7.107, 6.682, 10.464], [2.803, 9.08, 6.469], [1.852, 5.628, 10.306], [5.407, 9.635, 8.275], [2.199, 3.72, 8.593], [9.874, 0.632, 5.12], [10.532, 8.762, 6.763], [4.516, 6.094, 1.217], [6.785, 10.273, 2.824], [5.795, 3.565, 4.902], [9.877, 6.113, 6.268], [3.136, 1.857, 6.946], [2.659, 8.979, 9.792], [8.064, 9.453, 0.326], [10.444, 8.183, 0.236], [10.168, 10.072, 2.39], [8.957, 4.667, 1.488], [5.93, 1.376, 0.52], [1.997, 6.935, 5.047], [4.175, 6.207, 3.866], [3.561, 3.134, 1.297], [4.947, 1.405, 2.883], [7.11, 5.682, 4.28], [5.162, 0.487, 5.655]], "Zn": [[8.585, 6.081, 7.708], [0.652, 10.412, 6.239], [1.899, 4.01, 0.809], [6.022, 7.633, 7.754], [1.816, 10.573, 10.603], [3.199, 0.186, 5.974], [5.703, 5.621, 5.782], [9.765, 2.942, 1.437], [8.751, 7.899, 9.929], [1.578, 7.494, 10.623], [10.173, 5.333, 2.832], [2.904, 8.099, 8.077], [8.974, 1.608, 6.85], [6.332, 3.994, 8.243], [5.093, 4.187, 0.478], [2.503, 9.602, 2.956], [1.398, 3.331, 3.674], [8.117, 0.061, 4.497], [2.748, 6.361, 2.524], [3.888, 2.388, 8.795], [4.366, 2.973, 6.008], [2.749, 5.129, 5.191]]}}, "structure_relaxed_by_dft": {"cubic_cell_side_angstrom": 10.678, "positions_angstrom": {"Ga": [[1.472, 2.819, 7.137], [5.246, 7.005, 10.518], [9.433, 10.597, 0.713], [4.716, 3.245, 3.278], [5.269, 10.523, 3.928], [8.678, 8.978, 6.681], [9.94, 4.265, 5.985], [10.406, 1.973, 9.201], [10.615, 8.259, 2.073], [6.916, 1.427, 2.118], [0.235, 0.675, 3.588], [5.739, 5.952, 2.822], [8.191, 5.184, 10.633], [4.373, 9.84, 9.765], [0.498, 4.857, 9.22], [0.719, 7.136, 6.396], [8.052, 7.234, 3.954], [3.314, 5.281, 8.436], [7.222, 1.912, 9.91], [6.106, 0.339, 7.271], [7.67, 3.622, 4.507], [3.698, 7.862, 5.161], [6.737, 8.958, 1.464], [4.02, 1.355, 1.108]], "O": [[5.261, 7.517, 6.01], [3.219, 3.349, 4.28], [6.821, 7.474, 2.522], [3.966, 4.848, 6.686], [0.449, 1.269, 7.527], [9.506, 5.837, 9.429], [7.685, 1.89, 3.705], [3.589, 0.854, 9.925], [1.7, 6.478, 7.875], [0.245, 3.3, 10.465], [4.631, 4.171, 9.304], [5.988, 4.126, 2.246], [1.09, 3.815, 5.607], [6.757, 5.618, 7.453], [9.74, 7.167, 3.212], [8.29, 3.326, 6.293], [10.437, 3.743, 7.864], [5.966, 1.912, 8.287], [8.656, 1.53, 8.845], [1.788, 7.978, 2.058], [1.749, 0.01, 4.479], [5.206, 8.829, 0.416], [0.427, 2.139, 2.556], [7.145, 3.771, 10.068], [7.989, 8.031, 8.078], [8.079, 8.746, 4.955], [1.402, 4.941, 2.49], [4.158, 9.099, 3.803], [7.814, 10.678, 6.649], [9.479, 4.13, 4.153], [2.717, 0.158, 1.571], [0.074, 0.445, 10.261], [8.451, 1.529, 0.95], [4.37, 6.931, 8.882], [7.085, 6.694, 10.474], [2.8, 9.068, 6.458], [1.878, 5.631, 10.308], [5.405, 9.633, 8.274], [2.202, 3.705, 8.603], [9.877, 0.646, 5.116], [10.53, 8.769, 6.773], [4.509, 6.079, 1.23], [6.798, 10.263, 2.826], [5.781, 3.561, 4.895], [9.845, 6.124, 6.244], [3.136, 1.842, 6.948], [2.658, 8.976, 9.79], [8.051, 9.463, 0.307], [10.444, 8.19, 0.233], [10.157, 10.068, 2.395], [8.953, 4.689, 1.498], [5.917, 1.358, 0.515], [1.989, 6.929, 5.045], [4.183, 6.184, 3.877], [3.579, 3.14, 1.311], [4.945, 1.394, 2.886], [7.124, 5.66, 4.289], [5.167, 0.488, 5.646]], "Zn": [[8.566, 6.082, 7.701], [0.658, 10.411, 6.235], [1.904, 3.991, 0.804], [6.012, 7.632, 7.754], [1.805, 10.575, 10.586], [3.213, 0.178, 5.976], [5.694, 5.599, 5.779], [9.751, 2.955, 1.45], [8.758, 7.907, 9.917], [1.595, 7.498, 10.631], [10.192, 5.333, 2.836], [2.879, 8.101, 8.071], [8.984, 1.614, 6.837], [6.335, 3.971, 8.222], [5.121, 4.176, 0.469], [2.511, 9.579, 2.948], [1.384, 3.323, 3.677], [8.125, 0.059, 4.491], [2.781, 6.332, 2.488], [3.883, 2.398, 8.797], [4.351, 2.965, 5.999], [2.74, 5.122, 5.175]]}}, "run_times": ["melt and quench on the learned potential PET-MAD-S 1.6 (with VASP's single points, to correct its pressure), 6 runs (97 to 104 atoms): 3,093 to 5,971 s each on 16 vCPUs (AMD EPYC).", "r²SCAN+rVV10 relaxation in VASP, 6 runs (97 to 104 atoms): 615 to 1,785 s each on 16 vCPUs (AMD EPYC).", "r²SCAN response to a field in VASP, 4 runs (97 to 104 atoms): 1,877 to 4,684 s each on 16 vCPUs (AMD EPYC).", "r²SCAN+rVV10 force constants in VASP, 4 runs (97 to 104 atoms): 1,506 to 2,056 s each on 16 vCPUs (AMD EPYC, Intel Xeon).", "r²SCAN+rVV10 elastic constants in VASP, 6 runs (97 to 104 atoms): 2,223 to 4,749 s each on 16 vCPUs (AMD EPYC, Intel Xeon).", "HSE06 levels in VASP, 4 runs (97 to 104 atoms): 224 to 314 s each on 16 vCPUs (AMD EPYC, Intel Xeon).", "r²SCAN optical spectrum in VASP, 4 runs (97 to 104 atoms): 1,815 to 2,293 s each on 16 vCPUs (AMD EPYC, Intel Xeon)."]}